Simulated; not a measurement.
{"material": "amorphous Hf₀.₈Si₀.₂O₂ on monolayer WSe₂", "family": "amorphous insulators on monolayer channels", "design": {"channel": "WSe2", "host": "Hf", "guest": "Si", "share": 0.2, "nitrogen": 0}, "what": "one periodic stack of amorphous Hf₀.₈Si₀.₂O₂ and monolayer WSe₂, with two interfaces", "formula": "Hf32W12H8O84Se24Si8", "method": "A stack is periodic, with one perfect trigonal prismatic sheet of 12 formula units between the two faces of a film of the insulator. The film was melted and quenched alone by the learned potential PET-MAD, with every mass set to 25 u, and four hydrogens on each face, which extra anions balance (two H₂O in an oxide). Restraints kept it within 21 Å, the anions apart, and each hydrogen on an anion near its face. That potential, with D3's dispersion, laid the sheet on the film and set the stack's height. Then r²SCAN+rVV10 relaxed its atoms for up to about eight steps at Γ, and r²SCAN at one other k-point lined up the sheet and the film's middle by the potentials at their atoms. The insulator's edges are medians over 6 cells of the glass alone, which PET-MAD quenched and r²SCAN relaxed. They are from PBE0 with 1/ε∞ of exact exchange, in one snapshot of PET-MAD's zero-point and 300 K vibrations. The sheet is cut from the 2H crystal, as r²SCAN+rVV10 relaxes that. Its edges are the free sheet's in HSE06, each moved as spin–orbit coupling moves r²SCAN's. The code is our DFT code, but for the crystal, the spin–orbit shifts and the glass's ε∞, which are VASP's.", "check_against_measurements": {"summary": "This method failed its check, against 20 barriers for holes by photoemission on MoS₂ and WS₂ of one or more layers. A change of insulator was 1.31 eV off (root mean square), where 0.5 was allowed and predicting no change gives 1.28. The values were 1.0 eV off, and the worst, one each of TiO₂ and ZnO, 2.5 eV. Three changes of channel on silica were 0.95 eV off, against 0.57. Six conduction edges by internal photoemission were from 0.4 eV too low to 1.4 eV too high. These figures are from before hydrogen was tethered to the anions in the melt. The channel's gap, which the barrier for electrons subtracts, is unchecked, as are the density, the permittivity and the bonds.", "properties": {}}, "caveats": ["The barriers rest on the dipoles of the film's faces, which the potential and the assumed amount of hydrogen set, and the standard errors leave that out. The potential feels no long-range field, and nothing keeps a film unpolarised. So a stack's barriers are for the film's middle, between faces whose own can differ by 2 eV. An insulator that is grown on a sheet may meet it quite differently, and its screening of the sheet's gap isn't included.", "A stack has a gap if r²SCAN gives it over 0.3 eV at its one k-point. The others are averaged in, and the mean is unsound if they are the majority.", "By our own rule, a cell is partly crystallised if its cations' strongest Bragg peak is over half a perfect crystal's. Glassy ones have 0.15 to 0.4 of it, and some lie between.", "The hybrid's gaps of these glasses can miss those of real films by about 2 eV either way. Silica's is 9.9 eV against a measured 8.9 (Afanas'ev and Stesmans, 2000).", "The quick quench leaves defects in some films, such as molecules of water, or silicon with under four anions."], "this_stack": {"electron_barrier_ev": 1.354, "hole_barrier_ev": 3.481, "r2scan_gap_at_one_k_point_ev": 2.3}, "mean_of_all_stacks": {"electron_barrier_ev": 1.474, "hole_barrier_ev": 3.362, "percent_with_a_gap": 100.0}, "partly_crystallised": false, "strongest_bragg_peak_of_the_cations": 0.194, "closest_pair_across_without_hydrogen": {"atoms": "Se–O", "angstrom": 3.16}, "hydrogens_on_no_anion": 0, "oxygens_with_two_or_more_hydrogens": 0, "silicons_with_under_four_anions": 0, "quench_ps": 14.4, "structure_from_learned_potential": {"lattice_angstrom": [[11.424, 0.0, 0.0], [-5.712, 9.894, 0.0], [0.0, 0.0, 24.045]], "sites_fractional": [["W", 0.1542, 0.6533, 0.0673], ["Se", 0.8201, 0.3189, 0.9989], ["Se", 0.8214, 0.32, 0.137], ["W", 0.3214, 0.9884, 0.0672], ["Se", 0.9876, 0.6541, 0.999], ["Se", 0.9885, 0.6532, 0.1367], ["W", 0.1544, 0.1526, 0.0678], ["Se", 0.8208, 0.8195, 0.9989], ["Se", 0.8212, 0.8198, 0.1372], ["W", 0.3209, 0.4853, 0.0681], ["Se", 0.9879, 0.1524, 0.9984], ["Se", 0.9882, 0.1536, 0.1371], ["W", 0.4891, 0.8201, 0.0676], ["Se", 0.1546, 0.486, 0.9988], ["Se", 0.1532, 0.4856, 0.136], ["W", 0.4876, 0.3192, 0.0679], ["Se", 0.154, 0.9865, 0.9982], ["Se", 0.155, 0.9868, 0.1372], ["W", 0.6544, 0.6529, 0.0682], ["Se", 0.3212, 0.3194, 0.9986], ["Se", 0.3208, 0.3192, 0.1373], ["W", 0.8219, 0.9867, 0.068], ["Se", 0.4872, 0.6514, 0.9996], ["Se", 0.4872, 0.6532, 0.1371], ["W", 0.6541, 0.1534, 0.068], ["Se", 0.3222, 0.8202, 0.9984], ["Se", 0.3223, 0.8218, 0.1351], ["W", 0.821, 0.4861, 0.0677], ["Se", 0.4889, 0.154, 0.9981], ["Se", 0.4876, 0.1533, 0.1371], ["W", 0.9882, 0.8208, 0.068], ["Se", 0.6547, 0.4864, 0.9988], ["Se", 0.6546, 0.486, 0.137], ["W", 0.9868, 0.3184, 0.0675], ["Se", 0.6558, 0.9879, 0.9991], ["Se", 0.6546, 0.9865, 0.1371], ["Si", 0.1247, 0.679, 0.5119], ["Si", 0.4327, 0.3543, 0.4963], ["O", 0.3785, 0.0306, 0.7883], ["Hf", 0.4031, 0.4813, 0.621], ["O", 0.916, 0.74, 0.827], ["O", 0.7372, 0.0258, 0.3951], ["O", 0.6956, 0.1713, 0.4773], ["Si", 0.649, 0.4021, 0.7602], ["O", 0.145, 0.6785, 0.8188], ["Hf", 0.054, 0.366, 0.6194], ["O", 0.0096, 0.7366, 0.6537], ["Hf", 0.1772, 0.1487, 0.6451], ["O", 0.3133, 0.5693, 0.7707], ["Hf", 0.651, 0.8482, 0.5569], ["O", 0.9641, 0.21, 0.6725], ["Hf", 0.0653, 0.2278, 0.5037], ["O", 0.0183, 0.03, 0.6929], ["O", 0.2754, 0.6967, 0.5213], ["O", 0.4964, 0.8666, 0.7796], ["O", 0.9223, 0.9766, 0.8013], ["O", 0.1243, 0.8218, 0.5033], ["O", 0.3529, 0.3961, 0.5424], ["O", 0.9029, 0.6286, 0.3795], ["Hf", 0.2379, 0.0182, 0.5353], ["Hf", 0.8954, 0.4599, 0.4027], ["O", 0.6374, 0.1346, 0.8522], ["O", 0.4044, 0.6608, 0.4305], ["O", 0.7492, 0.5048, 0.7105], ["O", 0.1032, 0.2942, 0.7784], ["O", 0.5379, 0.8985, 0.5067], ["O", 0.2775, 0.2863, 0.3673], ["Hf", 0.2527, 0.7082, 0.6136], ["O", 0.4634, 0.4765, 0.4529], ["O", 0.9412, 0.4753, 0.89], ["O", 0.8236, 0.4355, 0.4809], ["Si", 0.2683, 0.064, 0.7651], ["O", 0.3424, 0.1756, 0.5956], ["O", 0.0355, 0.239, 0.3056], ["Hf", 0.5035, 0.9931, 0.5696], ["Hf", 0.7518, 0.1249, 0.6611], ["O", 0.1811, 0.785, 0.3449], ["O", 0.2592, 0.5274, 0.5945], ["O", 0.0729, 0.6164, 0.4511], ["O", 0.1047, 0.5405, 0.6659], ["Hf", 0.9169, 0.5423, 0.6625], ["Hf", 0.7027, 0.5768, 0.5531], ["O", 0.2598, 0.9733, 0.4222], ["Hf", 0.7873, 0.3315, 0.5475], ["O", 0.4444, 0.0803, 0.5091], ["Hf", 0.3628, 0.9725, 0.3529], ["O", 0.8379, 0.697, 0.5006], ["O", 0.3133, 0.7639, 0.6943], ["O", 0.8469, 0.8935, 0.5683], ["O", 0.0621, 0.6089, 0.5715], ["O", 0.1191, 0.2387, 0.5865], ["O", 0.1051, 0.9757, 0.6015], ["Si", 0.8075, 0.1389, 0.4409], ["O", 0.2251, 0.6445, 0.2458], ["O", 0.7213, 0.926, 0.6717], ["O", 0.5357, 0.2484, 0.4217], ["O", 0.0728, 0.4974, 0.3574], ["O", 0.4252, 0.8306, 0.3404], ["O", 0.3037, 0.9044, 0.5888], ["O", 0.0664, 0.1801, 0.4207], ["O", 0.2123, 0.0373, 0.33], ["O", 0.7318, 0.4323, 0.8161], ["Si", 0.58, 0.2977, 0.3549], ["Hf", 0.4913, 0.232, 0.6525], ["O", 0.407, 0.4936, 0.8449], ["O", 0.4878, 0.1576, 0.3207], ["O", 0.606, 0.1978, 0.5998], ["Hf", 0.0651, 0.7754, 0.4097], ["O", 0.9638, 0.3212, 0.5436], ["Si", 0.955, 0.86, 0.7827], ["Hf", 0.5284, 0.8266, 0.697], ["Hf", 0.4842, 0.7021, 0.8202], ["O", 0.7451, 0.6798, 0.63], ["Hf", 0.8874, 0.8864, 0.4831], ["Hf", 0.5655, 0.8472, 0.4109], ["O", 0.5631, 0.7963, 0.8884], ["O", 0.6062, 0.7274, 0.3633], ["O", 0.9962, 0.9083, 0.4118], ["O", 0.5747, 0.3869, 0.5234], ["Hf", 0.3009, 0.3748, 0.7714], ["Hf", 0.9489, 0.1263, 0.7514], ["O", 0.9211, 0.2857, 0.4179], ["O", 0.278, 0.3501, 0.6828], ["O", 0.305, 0.5094, 0.3374], ["O", 0.7381, 0.3473, 0.3538], ["Hf", 0.182, 0.0985, 0.4089], ["O", 0.5883, 0.2513, 0.7331], ["Si", 0.541, 0.1285, 0.4544], ["O", 0.501, 0.0031, 0.4135], ["O", 0.4737, 0.8118, 0.6093], ["O", 0.4974, 0.6346, 0.6738], ["Hf", 0.9382, 0.5783, 0.8245], ["O", 0.7732, 0.1295, 0.7497], ["O", 0.5443, 0.4168, 0.3433], ["Hf", 0.4783, 0.5386, 0.3734], ["O", 0.1182, 0.9312, 0.7691], ["Hf", 0.3456, 0.5638, 0.5007], ["O", 0.3092, 0.1152, 0.6985], ["O", 0.6159, 0.7314, 0.7642], ["O", 0.0856, 0.0475, 0.5018], ["O", 0.5373, 0.4207, 0.6403], ["O", 0.5518, 0.0241, 0.6856], ["O", 0.1831, 0.4131, 0.4668], ["O", 0.6902, 0.8217, 0.4743], ["O", 0.3169, 0.2048, 0.4771], ["Hf", 0.2494, 0.6535, 0.3248], ["Hf", 0.6618, 0.6283, 0.7075], ["Hf", 0.1808, 0.6255, 0.748], ["O", 0.534, 0.4498, 0.7562], ["O", 0.8593, 0.7832, 0.7267], ["O", 0.2799, 0.1987, 0.7934], ["Hf", 0.9284, 0.8553, 0.6432], ["O", 0.8691, 0.0838, 0.4894], ["Hf", 0.1177, 0.3459, 0.3717], ["O", 0.5425, 0.634, 0.5577], ["O", 0.8592, 0.3361, 0.6348], ["O", 0.7065, 0.0477, 0.5836], ["O", 0.9702, 0.5292, 0.7464], ["Hf", 0.5668, 0.0715, 0.7782], ["O", 0.7931, 0.4888, 0.5912], ["H", 0.2054, 0.0753, 0.2954], ["H", 0.2592, 0.7142, 0.2179], ["H", 0.9409, 0.1791, 0.2991], ["H", 0.3264, 0.2907, 0.3339], ["H", 0.0278, 0.4938, 0.9038], ["H", 0.6079, 0.8838, 0.9058], ["H", 0.7085, 0.2193, 0.8662], ["H", 0.456, 0.4631, 0.8677]]}, "structure_after_r2scan": {"lattice_angstrom": [[11.424, 0.0, 0.0], [-5.712, 9.894, 0.0], [0.0, 0.0, 24.045]], "sites_fractional": [["W", 0.108, 0.6424, 0.064], ["Se", 0.7741, 0.3085, 0.9947], ["Se", 0.7752, 0.3096, 0.1337], ["W", 0.2758, 0.978, 0.0637], ["Se", 0.9423, 0.6435, 0.9945], ["Se", 0.9422, 0.6423, 0.1339], ["W", 0.1085, 0.1429, 0.0642], ["Se", 0.777, 0.8097, 0.9956], ["Se", 0.7757, 0.8095, 0.1338], ["W", 0.2761, 0.4761, 0.0649], ["Se", 0.9418, 0.1426, 0.9945], ["Se", 0.942, 0.1431, 0.1338], ["W", 0.443, 0.8094, 0.0641], ["Se", 0.1102, 0.4758, 0.9956], ["Se", 0.1077, 0.4752, 0.1336], ["W", 0.4423, 0.3094, 0.0641], ["Se", 0.1085, 0.9766, 0.9945], ["Se", 0.1094, 0.977, 0.1338], ["W", 0.6085, 0.6429, 0.0642], ["Se", 0.2755, 0.3097, 0.9949], ["Se", 0.2757, 0.3091, 0.134], ["W", 0.7755, 0.9766, 0.0644], ["Se", 0.4412, 0.6418, 0.995], ["Se", 0.4427, 0.6431, 0.1342], ["W", 0.6082, 0.1426, 0.0644], ["Se", 0.2758, 0.8099, 0.9946], ["Se", 0.2757, 0.8112, 0.1321], ["W", 0.7758, 0.4764, 0.0639], ["Se", 0.4428, 0.1436, 0.9942], ["Se", 0.442, 0.1432, 0.1338], ["W", 0.9433, 0.8097, 0.0646], ["Se", 0.6088, 0.4765, 0.9945], ["Se", 0.6091, 0.4763, 0.1335], ["W", 0.9412, 0.3088, 0.0641], ["Se", 0.6089, 0.9766, 0.9947], ["Se", 0.6087, 0.9761, 0.1339], ["Si", 0.1359, 0.6833, 0.5134], ["Si", 0.4438, 0.3576, 0.4967], ["O", 0.3891, 0.0328, 0.7895], ["Hf", 0.4109, 0.4816, 0.6212], ["O", 0.9298, 0.7418, 0.8279], ["O", 0.7502, 0.031, 0.3973], ["O", 0.7081, 0.1742, 0.4795], ["Si", 0.6587, 0.4045, 0.7605], ["O", 0.1552, 0.6763, 0.8208], ["Hf", 0.066, 0.3685, 0.6214], ["O", 0.0192, 0.7381, 0.6553], ["Hf", 0.1886, 0.1501, 0.6468], ["O", 0.3289, 0.5732, 0.7697], ["Hf", 0.6632, 0.8509, 0.5595], ["O", 0.9743, 0.2125, 0.6748], ["Hf", 0.0821, 0.2347, 0.5051], ["O", 0.0289, 0.0335, 0.6943], ["O", 0.2869, 0.7017, 0.5227], ["O", 0.5097, 0.8692, 0.783], ["O", 0.936, 0.979, 0.8023], ["O", 0.136, 0.8263, 0.5045], ["O", 0.3603, 0.3969, 0.5422], ["O", 0.9159, 0.6323, 0.3806], ["Hf", 0.2501, 0.0226, 0.5364], ["Hf", 0.9092, 0.4642, 0.4039], ["O", 0.6536, 0.1536, 0.8501], ["O", 0.4196, 0.6661, 0.4319], ["O", 0.7594, 0.5058, 0.7103], ["O", 0.1148, 0.3007, 0.7795], ["O", 0.549, 0.9002, 0.5086], ["O", 0.2894, 0.2889, 0.3671], ["Hf", 0.2638, 0.7129, 0.6156], ["O", 0.4767, 0.4807, 0.4536], ["O", 0.9385, 0.4549, 0.8861], ["O", 0.8364, 0.4392, 0.4824], ["Si", 0.2786, 0.065, 0.7656], ["O", 0.3545, 0.1809, 0.5966], ["O", 0.0472, 0.2461, 0.308], ["Hf", 0.5147, 0.9956, 0.5707], ["Hf", 0.7628, 0.1263, 0.6627], ["O", 0.1944, 0.7883, 0.3463], ["O", 0.2696, 0.531, 0.5955], ["O", 0.0848, 0.6207, 0.4526], ["O", 0.1161, 0.5432, 0.6673], ["Hf", 0.9282, 0.5439, 0.6636], ["Hf", 0.7133, 0.5783, 0.5542], ["O", 0.2733, 0.9781, 0.4231], ["Hf", 0.8014, 0.3352, 0.5486], ["O", 0.4574, 0.085, 0.5105], ["Hf", 0.3757, 0.9759, 0.3538], ["O", 0.8504, 0.7015, 0.5031], ["O", 0.3242, 0.7659, 0.6965], ["O", 0.8606, 0.8999, 0.5702], ["O", 0.073, 0.6127, 0.573], ["O", 0.1316, 0.2423, 0.589], ["O", 0.1168, 0.9784, 0.6031], ["Si", 0.8219, 0.1438, 0.443], ["O", 0.2427, 0.649, 0.246], ["O", 0.7298, 0.9248, 0.6713], ["O", 0.551, 0.2547, 0.4238], ["O", 0.0862, 0.5024, 0.3591], ["O", 0.4379, 0.8338, 0.3424], ["O", 0.3153, 0.9089, 0.5904], ["O", 0.0819, 0.1857, 0.4226], ["O", 0.2227, 0.0371, 0.3302], ["O", 0.7412, 0.4404, 0.8163], ["Si", 0.5933, 0.3031, 0.3569], ["Hf", 0.5038, 0.2383, 0.6531], ["O", 0.4159, 0.495, 0.8459], ["O", 0.4989, 0.1631, 0.3231], ["O", 0.617, 0.2004, 0.6019], ["Hf", 0.0776, 0.7792, 0.4108], ["O", 0.9791, 0.3266, 0.5451], ["Si", 0.9661, 0.8605, 0.7834], ["Hf", 0.5378, 0.826, 0.6991], ["Hf", 0.501, 0.7055, 0.822], ["O", 0.7562, 0.6849, 0.6295], ["Hf", 0.9008, 0.8914, 0.4856], ["Hf", 0.5786, 0.8527, 0.4124], ["O", 0.613, 0.7891, 0.8855], ["O", 0.6218, 0.7341, 0.3652], ["O", 0.0094, 0.9123, 0.414], ["O", 0.5842, 0.3889, 0.5249], ["Hf", 0.3124, 0.3776, 0.7727], ["Hf", 0.9615, 0.1304, 0.7536], ["O", 0.9355, 0.2909, 0.4205], ["O", 0.2885, 0.3522, 0.6839], ["O", 0.3193, 0.5161, 0.3393], ["O", 0.7512, 0.3504, 0.3554], ["Hf", 0.1938, 0.1014, 0.4087], ["O", 0.6004, 0.2538, 0.7333], ["Si", 0.554, 0.133, 0.4559], ["O", 0.5134, 0.0078, 0.4149], ["O", 0.4838, 0.8153, 0.611], ["O", 0.5083, 0.6372, 0.6719], ["Hf", 0.9483, 0.5768, 0.826], ["O", 0.7833, 0.1264, 0.751], ["O", 0.5587, 0.423, 0.3454], ["Hf", 0.4928, 0.5461, 0.3747], ["O", 0.1286, 0.9309, 0.768], ["Hf", 0.3589, 0.5699, 0.502], ["O", 0.3218, 0.118, 0.6993], ["O", 0.6214, 0.73, 0.7624], ["O", 0.1, 0.0533, 0.5037], ["O", 0.551, 0.4282, 0.6406], ["O", 0.5643, 0.0251, 0.6885], ["O", 0.1972, 0.4198, 0.4672], ["O", 0.7052, 0.8283, 0.4765], ["O", 0.3294, 0.2085, 0.4769], ["Hf", 0.2618, 0.6578, 0.325], ["Hf", 0.671, 0.6284, 0.7061], ["Hf", 0.1917, 0.6248, 0.7499], ["O", 0.5417, 0.4493, 0.7551], ["O", 0.8679, 0.7841, 0.7277], ["O", 0.286, 0.1984, 0.7933], ["Hf", 0.9403, 0.8592, 0.6446], ["O", 0.8856, 0.0904, 0.4911], ["Hf", 0.1323, 0.3518, 0.3735], ["O", 0.5519, 0.6355, 0.5576], ["O", 0.8713, 0.3386, 0.6359], ["O", 0.7175, 0.0506, 0.5851], ["O", 0.9799, 0.5291, 0.7479], ["Hf", 0.5776, 0.0739, 0.7794], ["O", 0.8038, 0.4906, 0.5922], ["H", 0.2209, 0.0788, 0.2957], ["H", 0.24, 0.7072, 0.2177], ["H", 0.9573, 0.1928, 0.2938], ["H", 0.3394, 0.2965, 0.3336], ["H", 0.0168, 0.4613, 0.9041], ["H", 0.7023, 0.8541, 0.8979], ["H", 0.7258, 0.2351, 0.8663], ["H", 0.4592, 0.4659, 0.8725]]}, "definitions": "The barrier for holes is the channel's valence edge less the insulator's, and that for electrons is the insulator's conduction edge less the channel's. By our own rule, the glass's valence edge passes over one filled level for every 20 anions, which in oxides usually puts it 0.2 to 0.7 eV under the highest, and with nitrogen can put it further. Its conduction edge passes over up to as many empty levels that are spread over fewer than ten atoms.", "run_times": ["r²SCAN and HSE06 on the channel in our DFT code, 2 runs (3 to 12 atoms): 24 to 45 s each on 16 vCPUs (AMD EPYC, Intel Xeon).", "melt, quench and vibrations of the glass with PET-MAD, 6 runs (105 atoms): 2,193 to 2,435 s each on 4 vCPUs (AMD EPYC).", "r²SCAN relaxation of the glass in our DFT code, 6 runs (105 atoms): 224 to 977 s each on 16 vCPUs (AMD EPYC, Intel Xeon).", "levels of the glass in our DFT code, once with HSE06 and twice with dielectric-dependent PBE0, 6 runs (105 atoms): 405 to 776 s each on 16 vCPUs (AMD EPYC, Intel Xeon).", "melt and quench of the film with PET-MAD, 16 runs (132 atoms): 1,550 to 3,351 s each on 4 vCPUs (AMD EPYC).", "relaxation of the sheet on the film with PET-MAD and D3, 16 runs (168 atoms): 387 to 884 s each on 4 vCPUs (AMD EPYC).", "r²SCAN+rVV10 relaxation of the stack in our DFT code, 15 runs (168 atoms): 100 to 203 s each on 16 vCPUs (AMD EPYC, Intel Xeon).", "r²SCAN+rVV10 relaxation of the stack in our DFT code, with no result as it stopped with an error, 2 runs: 233 to 265 s each on 16 vCPUs (AMD EPYC, Intel Xeon)."]}